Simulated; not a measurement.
{"formula": "MgCdTe2", "space_group": "P3m1", "property": "infrared spectrum", "method": {"name": "r²SCAN+rVV10, from the harmonic vibrations at Γ and the Born charges, with the response to a field in r²SCAN", "program": "dft", "known_error": "In our tests of r²SCAN on 200 measured infrared and Raman lines of 41 crystals, half of the frequencies were within 1.6% and nine in ten within 7%, soft ones worst, but no intensity was compared with a measurement."}, "notes": ["By symmetry, the optical modes are 3A1 + 3E, seen in both Raman and infrared spectra.", "Only a few kinds of bond are examined in naming a mode's motion, so it may also stretch others.", "The lines are at their harmonic, transverse frequencies. Stability away from Γ wasn't calculated. Intensities are areas, averaged over directions and for a mole of the formula as it's written. A relative one has the largest as 100. Brackets give the direction of the field that is absorbed. Only the main shares of the kinetic energy are given.", "The values leave out spin–orbit coupling.", "The remaining notes are on the crystal's structure and ground state.", "The gap in r²SCAN+rVV10 is typically 20 to 30% too narrow, by our tests.", "With spin–orbit coupling a gap in r²SCAN+rVV10 is usually too narrow, so it needn't be nearer the real one than the gap without."], "values": {"infrared_active_lines": 6, "strongest_line_cm-1": 243, "its_intensity_km_per_mol": 334, "total_intensity_km_per_mol": 763, "highest_polar_longitudinal_frequency_cm-1": 277, "lines": [{"frequency_cm-1": 33, "symmetry": "E (⊥ c)", "relative_intensity": 0, "raman_active": true, "kinetic_energy": "Te 69%, Cd 21%"}, {"frequency_cm-1": 116, "symmetry": "A1 (∥ c)", "relative_intensity": 3, "raman_active": true, "kinetic_energy": "Te 75%, Cd 23%"}, {"frequency_cm-1": 140, "symmetry": "E (⊥ c)", "relative_intensity": 42, "raman_active": true, "kinetic_energy": "Cd 50%, Te 50%", "motion": "stretches Cd–Te"}, {"frequency_cm-1": 142, "symmetry": "A1 (∥ c)", "relative_intensity": 20, "raman_active": true, "kinetic_energy": "Te 52%, Cd 48%", "motion": "stretches Cd–Te"}, {"frequency_cm-1": 243, "symmetry": "E (⊥ c)", "relative_intensity": 100, "raman_active": true, "kinetic_energy": "Mg 84%, Te 16%", "motion": "stretches Mg–Te"}, {"frequency_cm-1": 250, "symmetry": "A1 (∥ c)", "relative_intensity": 63, "raman_active": true, "kinetic_energy": "Mg 91%", "motion": "stretches Mg–Te"}]}, "structure": {"cell": {"a": 4.584, "c": 7.483}, "sites": [["Mg", "1a", 0, 0, 0], ["Cd", "1b", "1/3", "2/3", 0.4951], ["Te", "1a", 0, 0, 0.6266], ["Te", "1b", "1/3", "2/3", 0.1175]], "relaxed_in": "r²SCAN+rVV10", "starting_structure": "a calculated one from the Alexandria database"}, "ground_state": {"method": "r²SCAN+rVV10", "program": "dft", "energy_above_hull_meV_per_atom": 4, "magnetic_order": "none"}, "notes_on_the_results": {"notes": ["The Born charges, as means over directions and each element's atoms, are 1.94 for Mg, 2.13 for Cd and −2.03 for Te."]}, "run_times": {"this_property": ["r²SCAN+rVV10 finite-difference Γ-point phonons with their ground state (4 atoms, 144 k-points): 22 s on 16 vCPUs (Intel Xeon).", "r²SCAN DFPT permittivity and Born charges with their ground state (4 atoms, 144 k-points, further k-points of its own for the field's response): 47 s on 4 vCPUs (AMD EPYC).", "Together these used 9.0 vCPU-minutes."]}}